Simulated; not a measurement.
{"formula": "SrMo(BO3)2", "space_group": "R-3", "property": "infrared spectrum", "method": {"name": "r²SCAN+U (U = 2.7 eV on Mo), from the harmonic vibrations at Γ and the Born charges, with those charges from Berry phases, and with the electronic permittivity in HSE06", "program": "dft", "known_error": "In our tests of r²SCAN on 200 measured infrared and Raman lines of 41 crystals, half of the frequencies were within 1.6% and nine in ten within 7%, soft ones worst, but no intensity was compared with a measurement; none of those tests was on a magnet."}, "notes": ["In our tests HSE06's electronic permittivity was 5% below the measured one in MnO, and 7 to 25% below PBEsol+U's in four oxides.", "By symmetry, the optical modes are 4Ag + 4Eg, seen in Raman spectra alone; and 5Au + 5Eu, seen in infrared spectra alone.", "Only a few kinds of bond are examined in naming a mode's motion, so it may also stretch others.", "The lines are at their harmonic, transverse frequencies. Stability away from Γ wasn't calculated. Intensities are areas, averaged over directions and for a mole of the formula as it's written. A relative one has the largest as 100, and is null where symmetry forbids the line. Brackets give the direction of the field that is absorbed. Only the main shares of the kinetic energy are given.", "The remaining notes are on the crystal's structure and ground state.", "The gap in r²SCAN+U may be too narrow, but a U on Mo or W can also open a gap in a crystal that is really a metal.", "r²SCAN+U can choose the wrong magnetic order, or give one to a crystal that really has none."], "caution": "The crystal's structure or ground state is in some doubt; see the notes after the results.", "structure": {"cell": {"a": 4.938, "c": 16.734}, "sites": [["Sr", "3a", 0, 0, 0], ["Mo", "3b", 0, 0, 0.5], ["B", "6c", 0, 0, 0.2363], ["O", "18f", 0.034, 0.4151, 0.9053]], "relaxed_in": "r²SCAN+U (U = 2.7 eV on Mo)", "starting_structure": "a calculated one from the Alexandria database"}, "values": {"infrared_active_lines": 10, "strongest_line_cm-1": 1200, "its_intensity_km_per_mol": 7380, "total_intensity_km_per_mol": 11234, "highest_polar_longitudinal_frequency_cm-1": 1381, "lines": [{"frequency_cm-1": 58, "symmetry": "Eg", "relative_intensity": null, "raman_active": true, "kinetic_energy": "O 92%", "motion": "shifts BO₃ groups"}, {"frequency_cm-1": 119, "symmetry": "Eu (⊥ c)", "relative_intensity": 2, "raman_active": false, "kinetic_energy": "Sr 58%, O 28%"}, {"frequency_cm-1": 153, "symmetry": "Au (∥ c)", "relative_intensity": 3, "raman_active": false, "kinetic_energy": "Sr 55%, O 40%"}, {"frequency_cm-1": 195, "symmetry": "Eg", "relative_intensity": null, "raman_active": true, "kinetic_energy": "O 95%", "motion": "turns BO₃ groups"}, {"frequency_cm-1": 225, "symmetry": "Eu (⊥ c)", "relative_intensity": 1, "raman_active": false, "kinetic_energy": "O 67%, Mo 21%", "motion": "turns BO₃ groups"}, {"frequency_cm-1": 235, "symmetry": "Ag", "relative_intensity": null, "raman_active": true, "kinetic_energy": "O 91%", "motion": "turns BO₃ groups"}, {"frequency_cm-1": 261, "symmetry": "Au (∥ c)", "relative_intensity": 0, "raman_active": false, "kinetic_energy": "O 50%, Mo 34%, Sr 16%"}, {"frequency_cm-1": 374, "symmetry": "Eu (⊥ c)", "relative_intensity": 28, "raman_active": false, "kinetic_energy": "O 59%, Mo 34%", "motion": "stretches Mo–O"}, {"frequency_cm-1": 407, "symmetry": "Au (∥ c)", "relative_intensity": 5, "raman_active": false, "kinetic_energy": "O 54%, Mo 32%", "motion": "stretches Mo–O"}, {"frequency_cm-1": 445, "symmetry": "Ag", "relative_intensity": null, "raman_active": true, "kinetic_energy": "O 76%, B 24%"}, {"frequency_cm-1": 615, "symmetry": "Eg", "relative_intensity": null, "raman_active": true, "kinetic_energy": "O 93%", "motion": "bends BO₃ groups"}, {"frequency_cm-1": 629, "symmetry": "Eu (⊥ c)", "relative_intensity": 6, "raman_active": false, "kinetic_energy": "O 91%", "motion": "bends BO₃ groups"}, {"frequency_cm-1": 728, "symmetry": "Au (∥ c)", "relative_intensity": 6, "raman_active": false, "kinetic_energy": "B 75%, O 25%", "motion": "bends BO₃ groups"}, {"frequency_cm-1": 747, "symmetry": "Ag", "relative_intensity": null, "raman_active": true, "kinetic_energy": "B 67%, O 33%", "motion": "bends BO₃ groups"}, {"frequency_cm-1": 961, "symmetry": "Au (∥ c)", "relative_intensity": 1, "raman_active": false, "kinetic_energy": "O 99%", "motion": "stretches B–O symmetrically"}, {"frequency_cm-1": 976, "symmetry": "Ag", "relative_intensity": null, "raman_active": true, "kinetic_energy": "O 100%", "motion": "stretches B–O symmetrically"}, {"frequency_cm-1": 1116, "symmetry": "Eg", "relative_intensity": null, "raman_active": true, "kinetic_energy": "B 80%, O 20%", "motion": "stretches B–O antisymmetrically"}, {"frequency_cm-1": 1200, "symmetry": "Eu (⊥ c)", "relative_intensity": 100, "raman_active": false, "kinetic_energy": "B 76%, O 23%", "motion": "stretches B–O antisymmetrically"}]}, "ground_state": {"method": "r²SCAN+U", "program": "dft", "energy_above_hull_meV_per_atom": 39, "magnetic_order": "ferromagnetic", "kind_of_order_is_decided_in_this_method": false}, "notes_on_the_results": {"notes": ["The Born charges, as means over directions and each element's atoms, are 2.67 for Sr, 4.87 for Mo, 2.46 for B and −2.08 for O. A line's dipole needn't follow from the mean Born charges, since their principal values run from 0.64 to 3.37 for B and from −3.47 to −1.00 for O.", "The remaining notes are on the crystal's structure and ground state.", "The magnetic order is undecided, since the lowest states are too close to rank with confidence.", "The gap depends on the order: in r²SCAN+U and on the same k-points, another state, with opposed spins and no net moment, has a gap that is 0.10 eV wider."]}, "run_times": {"this_property": ["r²SCAN+U finite-difference Γ-point phonons with their ground state (10 atoms, 196 k-points, spin-polarised): 2.5 min on 16 vCPUs (Intel Xeon).", "r²SCAN+U single point with Berry-phase polarisation (10 atoms, 6×6×6 k-mesh, spin-polarised): 10 s on 4 vCPUs (Intel Xeon).", "r²SCAN+U single point with Berry-phase polarisation, 10 runs (10 atoms, 6×6×6 k-mesh, spin-polarised): 12 to 35 s each on 16 vCPUs (Intel Xeon), summing to 3.5 min.", "HSE06 single point (10 atoms, 50 k-points, spin-polarised): 27 s on 16 vCPUs (Intel Xeon).", "HSE06 DFPT permittivity and Born charges with their ground state (10 atoms, 50 k-points, further k-points of its own for the field's response, spin-polarised): 1.8 min on 16 vCPUs (Intel Xeon).", "Together these used 2.2 vCPU-hours."]}}